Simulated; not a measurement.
{"formula": "BP", "space_group": "R-3m", "property": "electronic permittivity and Born charges", "method": {"name": "HSE06 perturbation theory, with the ions held, on the structure from r²SCAN", "program": "dft", "known_error": "In our tests of HSE06 on 19 crystals without moments, the electronic permittivity was typically 2% from the measured one, and at worst 35% too low."}, "notes": ["The indices and the reflectance, at normal incidence, hold well below the gap and above the vibrations, and the polarisability is by Clausius and Mossotti's relation. A single permittivity is a mean over directions, and the single index and the reflectance follow from the mean electronic permittivity. The principal indices are listed lowest first, and the birefringence is their spread.", "Tensors have x along a and y in the plane of a and b, and a Born tensor is that of the atom at its site's listed position, with a row for each direction of the field.", "The structure's stability wasn't tested in HSE06."], "caution": "Some of these results are doubtful; see the notes after them.", "structure": {"cell": {"a": 3.213, "c": 15.731}, "sites": [["B", "6c", 0, 0, 0.0564], ["P", "6c", 0, 0, 0.43]], "relaxed_in": "r²SCAN", "starting_structure": "a calculated one from the Alexandria database"}, "values": {"electronic_permittivity": 8.83, "refractive_index": 2.97, "principal_refractive_indices": [2.94, 2.94, 3.035], "birefringence": 0.095, "reflectance_below_the_gap": 0.247, "electronic_polarisability_Å3_per_formula_unit": 4.05, "electronic_permittivity_tensor": [[8.65, 0, 0], [0, 8.65, 0], [0, 0, 9.21]], "born_charges_e": [{"site": "B", "mean": -0.52, "tensor": [[-0.3, 0, 0], [0, -0.3, 0], [0, 0, -0.95]]}, {"site": "P", "mean": 0.52, "tensor": [[0.3, 0, 0], [0, 0.3, 0], [0, 0, 0.95]]}]}, "measured": ["Measured on BP (zinc-blende, F-43m): electronic permittivity 8.2.", "Measured on BP (F-43m): electronic permittivity 7.8 (300 K).", "Measured on BP (F-43m): refractive index 3 (at 632.8 nm, 298 K, Brewster angle).", "Measured on BP (F-43m): refractive index 3."], "ground_state": {"method": "r²SCAN", "program": "dft", "energy_above_hull_meV_per_atom": 107, "magnetic_order": "none"}, "notes_on_the_results": {"notes": ["Where the gap without exact exchange is narrow or closed, as it is here, HSE06's electronic permittivity can be far off.", "The remaining notes are on the crystal's structure and ground state.", "The crystal lies 107 meV per atom above another structure of this formula, a measured one (COD 9008835) in space group F-43m.", "At its size, the gap in r²SCAN is typically 20 to 40% too narrow, by our tests, and can be under half the real one."]}, "run_times": {"this_property": ["HSE06 single point (4 atoms, 108 k-points): 5 s on 16 vCPUs (Intel Xeon).", "HSE06 DFPT permittivity and Born charges with their ground state (4 atoms, 108 k-points, 864-point k-mesh for the field's response in a reduced basis, 2,592-point k-mesh for the sum of the electric susceptibility, 48-point k-mesh for the exact exchange in that response): 77 s on 16 vCPUs (AMD EPYC).", "Together these used 22 vCPU-minutes."]}}